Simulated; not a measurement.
{"formula": "Y2CrN3", "space_group": "Immm", "property": "magnetocrystalline anisotropy and orbital moments", "method": {"name": "r²SCAN with spin–orbit coupling, in the projected form, by second variation, summed by tetrahedra", "program": "dft", "known_error": "On 20 ferromagnetic metals in our tests, given their measured structures and orders, it had the measured easy direction for 16 and the anisotropy constant within a factor of two for 10, but another order can reverse its sign. r²SCAN has no unique form for spins that can tilt. On 60 random magnets with small cells, in the DFT code but with smearing, older PAW data and coarser k-meshes, the spin–orbit part in its multicollinear form, which we trust less, differed from the projected form's by a median of 21%, and had the other sign for 6. In the projected form, second variation came within 10% of self-consistent runs for 56 of the 58 of those that had both."}, "notes": ["In the calculated order, spins are opposed in all of the Cr–Cr pairs at 3.35 Å and in none at 3.67 Å. The real crystal's pattern can be another.", "The anisotropy is for 0 K, and includes the dipolar energy. We haven't tested the orbital moments against measurements.", "An element's sites are numbered as they come in the structure.", "The remaining notes are on the crystal's structure and ground state.", "r²SCAN can give a metal moments that are too large, or that the real one lacks, and can choose the wrong order."], "structure": {"cell": {"a": 3.348, "b": 3.665, "c": 12.665}, "sites": [["Y", "4i", 0, 0, 0.3461], ["Cr", "2a", 0, 0, 0], ["N", "2d", 0.5, 0, 0.5], ["N", "4i", 0, 0, 0.1636]], "relaxed_in": "r²SCAN", "starting_structure": "a calculated one from the Materials Project"}, "values": {"anisotropy_constant_MJ_per_m3": 0.19, "anisotropy_energy_meV_per_magnetic_atom": 0.092, "easy_axis": "a", "hard_axis": "b", "direction_is_clear_of_the_k_point_error": true, "orbital_moments_μB": {"spins along a": {"Cr": -0.013}, "spins along c": {"Cr": -0.016}}}, "ground_state": {"method": "r²SCAN", "program": "dft", "energy_above_hull_meV_per_atom": 136, "magnetic_order": "antiferromagnetic"}, "notes_on_the_results": {"notes": ["Spin–orbit coupling is added to the collinear state by second variation. In r²SCAN the spin moments within atomic spheres are Cr ±1.90, N1 ±0.23 μB.", "The easiest direction is a. Spins along c cost 0.092 meV per magnetic atom more, and along b, the hardest, 0.283. The barrier between the first two is K = 0.189 MJ/m³, to within about 0.004 from the k-points and how they are summed. The order has less symmetry than the crystal, and this is for the domain whose spins are reversed by the shortest step along [1 1 −1] and kept by that along [111].", "In meV per magnetic atom, the energy along c less that along a is made of +0.120 from spin–orbit coupling in second variation with smearing, +0.002 from removing the smearing and −0.029 from the dipolar fields between the atoms (without a sample's shape). Half the change in each element's spin–orbit energy is Y +0.004, Cr +0.112, N +0.003. That splits what two elements cause together equally between them, and would add up to the first part if second order were exact.", "Orbital moments are means over a site's atoms, projected on orthogonalised (Löwdin) atomic orbitals, in second variation, and positive where parallel to the atom's spin.", "The dipolar part is summed over the spin density of the run without spin–orbit coupling. It leaves out each atom's field on itself, taking an atom to be all the points that lie nearest to it. With touching spheres as the atoms, it would be −0.003 meV per magnetic atom, in place of −0.029.", "In its projected form, r²SCAN sees the spin density only along the direction that is being tested, so a tilt of the spins away from that direction has no exchange field.", "The finest k-mesh has 2,160 points. The directions' energies are summed on it by tetrahedra, which have no smearing but converge more slowly with the k-mesh. The density, the spin and orbital moments and the elements' shares have a Gaussian smearing of 0.1 eV. The PAW data and the cutoff, of 561 eV, are the defaults of the DFT code."]}, "run_times": {"this_property": ["r²SCAN single point (12 atoms, 270 k-points, spin-polarised): 50 s on 4 vCPUs (Intel Xeon).", "NumPy and SciPy, dipolar sum over the spin density: 8 s on 4 vCPUs (Intel Xeon).", "r²SCAN single point with force-theorem magnetic anisotropy, continued from the converged state (12 atoms, 270 k-points, 2,160-point k-mesh for the non-self-consistent bands, spin-polarised): 13 min on 4 vCPUs (Intel Xeon).", "Together these used 57 vCPU-minutes."]}}